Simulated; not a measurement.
{"formula": "Ti3VRu4", "space_group": "Pmmm", "property": "plasma frequency and Fermi velocity", "method": {"name": "r²SCAN", "program": "The DFT code and BoltzTraP2 26.3.1", "known_error": "In our tests on 28 metals, its plasma frequencies missed the measured ones by 13% in the median and were mostly too high, most of all in the magnets Fe and FeSn, at 1.7 and 2.6 times the measured."}, "notes": ["BoltzTraP2 interpolated the bands from 2735 irreducible k-points. The sums over the Fermi surface are at 300 K, without spin–orbit coupling. The plasma frequency is Drude's, unscreened. All electrons are taken to have one mean free path λ, which isn't calculated. Correlations that make electrons heavier are left out.", "These are the figures of the magnetic order that is given, and can change much with that order.", "The remaining notes are on the crystal's structure and ground state.", "r²SCAN can give a metal moments that are too large, or that the real one lacks, and can choose the wrong order."], "values": {"plasma_frequency_eV": 3.43, "rms_fermi_velocity_1e5_m_per_s": 4.31, "resistivity_times_mean_free_path_1e-16_ohm_m2": 22.8, "lowest_plasma_frequency_eV": 3.17, "highest_plasma_frequency_eV": 3.87, "resistivity_times_mean_free_path_along_best_axis_1e-16_ohm_m2": 15.8, "resistivity_times_mean_free_path_along_worst_axis_1e-16_ohm_m2": 34.0}, "structure": {"cell": {"a": 3.053, "b": 4.307, "c": 8.616}, "sites": [["Ti", "1a", 0, 0, 0], ["Ti", "2r", 0, 0.5, 0.2542], ["V", "1c", 0, 0, 0.5], ["Ru", "1f", 0.5, 0.5, 0], ["Ru", "1h", 0.5, 0.5, 0.5], ["Ru", "2s", 0.5, 0, 0.2524]], "relaxed_in": "r²SCAN", "starting_structure": "a calculated one from the Alexandria database"}, "ground_state": {"method": "r²SCAN", "program": "dft", "energy_above_hull_meV_per_atom": 11, "magnetic_order": "antiferromagnetic"}, "notes_on_the_results": {"notes": ["The plasma frequency is 3.87 eV along a, 3.21 along b and 3.17 along c, with a root mean square of 3.43. On their own k-mesh, these sums have 0.34 states per eV and atom at the Fermi level.", "The resistivity times λ is 15.8 × 10⁻¹⁶ Ω m² along a, 25.8 along b and 34.0 along c, with a harmonic mean of 22.8."]}, "run_times": {"this_property": ["r²SCAN single point with band energies, 19 runs (16 atoms, 352 k-points, spin-polarised): from 35 s (bands at 68 k-points) to 81 s (bands at 341 k-points) on 16 vCPUs, summing to 20 min.", "BoltzTraP2, band interpolation and Boltzmann transport, 5 runs (16 atoms): from 8 s (20 bands, 68 irreducible k-points) to 62 s (22 bands, 2,735 irreducible k-points) on 4 vCPUs (AMD EPYC), summing to 1.8 min.", "Together these used 5.3 vCPU-hours."]}}